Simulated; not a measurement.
{"formula": "TlTmS2", "space_group": "R-3m", "property": "surface energy and band edges", "of": {"face": "(1 0 -1 10)", "termination": "S, with TlTm at 0.60 Å beneath it as cut"}, "method": {"name": "r²SCAN+rVV10 on a slab, with HSE06 for the band edges that are marked so", "program": "our DFT code", "known_error": "In our tests on ten faces, ionisation energies were on average 0.4 eV off in HSE06 and 0.8 in r²SCAN, and up to 1.1 and 1.7 too low (MgO), and seven faces' affinities 0.3 and 0.4 eV off on average, and up to 0.9 and 1.2; the surface energy is untested."}, "notes": ["The cut breaks 15.0 Tl–S (3.20 Å) and 3.8 Tm–S (2.70 Å) bonds per nm², for the two new faces together.", "The band edges leave out the 4f levels of Tm, which may really lie in the gap and set the ionisation energy or the affinity.", "The slab is bare and stoichiometric. A learned potential (PET-OMat) chose its cut and starting positions, from which r²SCAN+rVV10 relaxed it, with its middle held. A reconstruction may have been missed.", "The remaining notes are on the crystal's structure and ground state.", "Tm is calculated as trivalent, with its 4f electrons held in the core, so their moment and levels are left out. Its PAW file is pslibrary's, regenerated with an added f projector that was set by agreement with VASP.", "Tm's empty 4f level may really lie below the conduction band, and narrow the gap.", "The gap in r²SCAN+rVV10 is typically 20 to 30% too narrow, by our tests.", "With spin–orbit coupling a gap in r²SCAN+rVV10 is usually too narrow, so it needn't be nearer the real one than the gap without.", "The ground state's values with spin–orbit coupling are our DFT code's without it, plus the changes that VASP finds in r²SCAN, since our DFT code can't add it with our PAW files that hold 4f electrons in the core."], "caution": "The crystal's structure or ground state is in some doubt; see the notes after the results.", "values": {"surface_energy_J_per_m2": 0.56, "ionisation_energy_eV": 4.78, "electron_affinity_eV": 3.25, "ionisation_energy_hse06_eV": 4.91, "electron_affinity_hse06_eV": 3.06, "gap_at_face_eV": 1.53, "tensile_surface_stress_averaged_over_directions_N_per_m": 0.3, "outer_atoms_move_out_from_slab_middle_A": {"S": -0.09}}, "structure": {"cell": {"a": 3.925, "c": 22.396}, "sites": [["Tl", "3a", 0, 0, 0], ["Tm", "3b", 0, 0, 0.5], ["S", "6c", 0, 0, 0.2323]], "relaxed_in": "r²SCAN+rVV10", "starting_structure": "a calculated one from the Materials Project", "slab": {"atoms": 40, "thickness_A": 18.7, "surface_cell": {"a": 3.92, "b": 13.57, "gamma": 90.0}}}, "ground_state": {"method": "r²SCAN+rVV10", "program": "our DFT code", "energy_above_hull_meV_per_atom": 0, "magnetic_order_without_4f_moments": "none"}, "notes_on_the_results": {"notes": ["The values leave out spin–orbit coupling, which takes the crystal's gap from 1.53 to 1.41 eV, and can move both band edges.", "The remaining notes are on the crystal's structure and ground state.", "The ground state's band edges weren't searched for again with spin–orbit coupling, so its gap with that may be too wide."]}, "run_times": {"this_property": ["The learned potential PET-OMat, first guess at the structure, which DFT may not use (4 atoms): 7 s on 4 vCPUs (Intel Xeon).", "The learned potential PET-OMat, screening and relaxations of candidate slabs, 3 runs (at most 128 atoms): from 26 s (1 face) to 2.7 min (13 faces) on 16 vCPUs, summing to 3.7 min.", "Our DFT code, r²SCAN+rVV10 relaxation in a fixed cell, 6 runs (cell with vacuum): from 12 s (16 atoms, 15 k-points, 5 steps) to 39 s (40 atoms, 10 k-points, 7 steps) on 16 vCPUs (AMD EPYC), summing to 2.0 min.", "Our DFT code, r²SCAN+rVV10 single point, 7 runs: from 9 s (4 atoms, 162 k-points) to 36 s (28 atoms, 4 k-points, cell with vacuum) on 4 vCPUs (AMD EPYC), summing to 2.4 min.", "Our DFT code, r²SCAN+rVV10 single point, 5 runs (cell with vacuum): from 7 s (24 atoms, 18 k-points) to 24 s (40 atoms, 12 k-points) on 16 vCPUs (AMD EPYC), summing to 68 s.", "Our DFT code, r²SCAN+rVV10 single point with band energies, 3 runs (cell with vacuum): from 20 s (24 atoms, 18 k-points, bands at 26 k-points) to 39 s (40 atoms, 12 k-points, bands at 21 k-points) on 16 vCPUs (AMD EPYC), summing to 88 s.", "Our DFT code, r²SCAN+rVV10 single point with band energies, 2 runs (4 atoms, bands at 1 k-point): 5 s (81 k-points) and 6 s (100 k-points) on 4 vCPUs (AMD EPYC).", "Our DFT code, HSE06 single point with band energies, 2 runs (4 atoms, 100 k-points): 17 s (bands at 1 k-point) and 26 s (bands at 3 k-points) on 16 vCPUs (AMD EPYC).", "Our DFT code, HSE06 single point, 3 runs (cell with vacuum): from 2.3 min (16 atoms, 8 k-points) to 6.3 min (28 atoms, 4 k-points) on 16 vCPUs (AMD EPYC), summing to 13 min.", "Together these used 6.0 vCPU-hours.", "These runs were for 3 cuts of its faces together."]}}